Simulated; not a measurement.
{"formula": "Sr2Pd6SnAs", "space_group": "R-3m", "property": "orbital make-up of the electronic states", "method": {"name": "r²SCAN, with Löwdin's projections of the states", "program": "our DFT code", "known_error": "In our tests on 61 crystals, our DFT code and VASP agreed within 0.05 eV on a centre and 1 point on a share nine times in ten, but another choice of orbitals often changes a share by 10 to 60% of itself, and typically moves a centre by 0.1 eV, or by 0.3 for an early metal's d and 0.7 for a metal's p."}, "notes": ["Our DFT code projects the states on free atoms' orbitals, made orthogonal by Löwdin's method, and our own script averages over energy, so counts and shares are approximate.", "A shell's centre is the mean energy of the middle 80% of its filled states, over all its element's atoms, and its marks are the means around their 10% and 90% points. Its count includes its share of the bonds, so a formally empty shell has one too.", "Energies are from the Fermi level, and states are counted down to −12 eV, or −17 for Sn 5s, Sn 5p, As 4s and As 4p. A shell may have gaps between its marks, so its centre is a mean and needn't be a level. Weight in a distant band can pull a mark far out, and the centre too.", "Densities of states are of both spins, and are converged to about 5%, except beside narrow peaks and in dips. Those at the Fermi level are averaged over about 0.1 eV, so beside a steep edge they take in its tail.", "The rest of the states lies in shells that aren't named, such as most elements' outer s, or in no orbital, as between the atoms. Most metals' empty p shells aren't projected on, so their neighbours' counts and shares take in part of that weight.", "The empty d shell of Sr is projected on for the shares, and not for the counts.", "The d shell of Sr is wide enough to take in part of the neighbours' states, so its weight at the Fermi level can be too high.", "These states are calculated without spin–orbit coupling, which would split Sn 5p."], "values": {"filled_shells": {"Pd 4d": {"electrons_per_atom": 9.4, "centre_eV": -2.91, "lower_mark_eV": -4.5, "upper_mark_eV": -1.6}, "Sn 5s": {"electrons_per_atom": 1.4, "centre_eV": -8.37, "lower_mark_eV": -8.8, "upper_mark_eV": -4.2}, "Sn 5p": {"electrons_per_atom": 3.0, "centre_eV": -3.11, "lower_mark_eV": -5.2, "upper_mark_eV": -0.7}, "As 4s": {"electrons_per_atom": 1.5, "centre_eV": -12.39, "lower_mark_eV": -12.6, "upper_mark_eV": -7.6}, "As 4p": {"electrons_per_atom": 3.8, "centre_eV": -4.23, "lower_mark_eV": -6.2, "upper_mark_eV": -0.8}}, "states_at_the_fermi_level_per_eV_per_atom": 0.42, "mean_states_per_eV_per_atom_in_ranges_from_the_fermi_level": {"−1.5 to 0 eV": 0.4, "−0.3 to 0 eV": 0.29, "0 to 0.3 eV": 0.45, "0 to 1.5 eV": 0.38}, "shares_at_the_fermi_level_percent": {"Pd 4d": 37, "Sn 5p": 22, "Sr 4d": 14, "As 4p": 6, "As 4s": 2, "Sn 5s": 1, "the rest": 20}, "states_at_the_fermi_level_per_eV_per_atom_of_its_element": {"Sr 4d": 0.28, "Pd 4d": 0.25, "Sn 5s": 0.026, "Sn 5p": 0.9, "As 4s": 0.076, "As 4p": 0.23}}, "structure": {"cell": {"a": 6.639, "c": 17.549}, "sites": [["Sr", "6c", 0, 0, 0.2776], ["Pd", "18h", 0.139, 0.861, 0.1166], ["Sn", "3a", 0, 0, 0], ["As", "3b", 0, 0, 0.5]], "relaxed_in": "r²SCAN", "starting_structure": "a calculated one from the Alexandria database"}, "ground_state": {"method": "r²SCAN", "program": "our DFT code", "energy_above_hull_meV_per_atom": 87, "magnetic_order": "none"}, "notes_on_the_results": {"notes": ["Within 1.5 eV of the Fermi level the density of states, per eV and atom and averaged over about 0.1 eV, is highest (0.99) at the lower end of that range. Within 1.5 eV of the Fermi level it is lowest (0.13) at −0.35 eV."]}, "run_times": {"this_property": ["Our DFT code, r²SCAN single point with density of states, 2 runs (10 atoms, 7×7×7 k-mesh, 12×12×12 k-mesh for the density of states): 26 to 30 s each on 16 vCPUs.", "Of these, the runs added for the analysis of the shells (methods run: r²SCAN) used 8.0 vCPU-minutes.", "Of these, the runs added for the analysis of the Fermi level (methods run: r²SCAN) used 6.9 vCPU-minutes.", "A calculation may also rest on runs that weren't added for it."]}}